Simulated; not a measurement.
{"formula": "TlSc(CO3)2", "space_group": "C2/c", "property": "spin–orbit splittings at the band edges", "method": {"name": "r²SCAN with spin–orbit coupling", "program": "dft", "known_error": "In our tests on 11 semiconductors with no atom heavier than tellurium, r²SCAN's split-off energies were typically 5% under the measured ones (in Carrier and Wei, arXiv:cond-mat/0403409), while its gaps are usually too narrow, and its spin splittings have had only one test against measurement (Sakano et al., arXiv:1205.3005)."}, "notes": ["The bands, and so the gap, were made self-consistent with spin–orbit coupling, with no atom moved.", "The crystal has an inversion, which with time reversal keeps every level twofold, so no band's spins are split.", "Coordinates of k are in the reciprocal axes of the conventional cell.", "The remaining notes are on the crystal's structure and ground state.", "The gap in r²SCAN is typically 20 to 30% too narrow, by our tests."], "values": {"r²SCAN_gap_without_the_coupling_eV": 4.2, "r²SCAN_gap_with_the_coupling_eV": 4.16, "valence_top_at": "zone-boundary point k = (0.5, 0.5, 0)", "conduction_bottom_at": "near k = (0.11, 1, −0.28)", "valence_spin_splitting_meV": 0, "valence_spin_splitting_coefficient_α_eV_Å": 0, "conduction_spin_splitting_meV": 0, "conduction_spin_splitting_coefficient_α_eV_Å": 0}, "structure": {"cell": {"a": 8.456, "b": 9.612, "c": 6.788, "beta": 107.39}, "sites": [["Tl", "4e", 0, 0.1003, 0.25], ["Sc", "4e", 0, 0.6639, 0.25], ["C", "8f", 0.2018, 0.3882, 0.2119], ["O", "8f", 0.0852, 0.3306, 0.0682], ["O", "8f", 0.163, 0.1781, 0.7056], ["O", "8f", 0.1837, 0.4894, 0.7753]], "relaxed_in": "r²SCAN", "starting_structure": "a calculated one from the Alexandria database"}, "ground_state": {"method": "r²SCAN", "program": "dft", "energy_above_hull_meV_per_atom": 0, "magnetic_order": "none"}, "notes_on_the_results": {"notes": ["Without the coupling, neither edge is a threefold level that lies clear of the other bands, so no split-off energy is given."]}, "run_times": {"this_property": ["r²SCAN+SOC single point with band energies (20 atoms, 45 k-points, with a search for the band edges over many further k-points): 20 s on 16 vCPUs (AMD EPYC)."]}}